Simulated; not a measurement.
{"film": "amorphous InGaZnO₄ of low density (5.24 g/cm³)", "defect": "one added H", "method": "Plane-wave PAW DFT in VASP 6.6.1, with the potentials In_d, Ga_d_GW, Zn, O and H, at 450 eV, in a periodic amorphous cell of about 72 metal atoms, made self-consistent at the one k-point (¼, ¼, ¼). Each run begins with a rough one in PBEsol, which in a charged cell gives a BRMIX warning, as it starts from neutral atoms. Every run is a single point at a structure that r²SCAN relaxed in our DFT code, in a cell that a learned potential had quenched. A defect's structure is a minimum from a search about one site. It needn't be the lowest there, nor its charge the stable one. The cell has one defect for about 100 O, and a uniform background cancels any charge. Its O are matched to the perfect film's by the least movement, which also names any vacant site, and a distance from the defect is from the nearest of that site and its H. r²SCAN and LAK are meta-GGAs, and HSE06 is a screened hybrid. A quadrupole coupling, as NMR sees it, is C_Q = eQV_zz/h, where V_zz is the largest principal value in size of the electric field gradient at the nucleus, with the atoms at rest and no spin. η is that tensor's asymmetry, from 0 to 1, and near 1 the sign of C_Q means little. Q is 2.85783 for ²H, −25.58 for ¹⁷O, 772 for ¹¹⁵In, 107 for ⁷¹Ga and 122 for ⁶⁷Zn, in mb (Pyykkö, Mol. Phys. 116, 1328, 2018), the last good to 8%. The cores are frozen, so their polarisation is left out. The atoms described are any H, any hydroxyl's O, the nearest metal to any H on metal and, where electrons are trapped, the nearby metal or pair of metals whose spheres gain most s electrons in r²SCAN. Beside an H, those must also match the metals that hold the electrons in our DFT code. If that leaves no O or no metal, the most changed one is added, which is that within 4 Å whose 1s level the defect moves most, up or down. In, Ga and Zn count as bonded to O within 2.65, 2.35 and 2.5 Å, and to H within 2.45, 2.2 and 2.25, and H to O within 1.3.", "film's_making": "The film is modelled by 8 cubic, periodic and stoichiometric cells of 168 atoms, with no surface and no hydrogen of their own. A learned potential cooled each from a melt, at 10 K/ps from 1,900 to 700 K, in a swollen box that it then released, which left it less dense, with wider voids. r²SCAN relaxed the cells to zero pressure, though a cube keeps a shear stress of about 1 GPa, and aged them: it put a vacancy (neutral, and +2) or a proton at each O, or a hydride beside each metal atom, relaxed, undid that and relaxed again, and kept any form that was over 0.04 eV lower with no O–O or metal–metal bond. A wider search can still find lower ones. A sputtered or ALD film isn't made so, and its structure may differ.", "known_errors": "Against PySCF's r²SCAN with all electrons in 11 small molecules, the gradients at In, Ga and Zn were on average 10 to 12% too small with the usual potentials, and 2 to 4% with semicore ones, which free the next s and p shells. With either they were about 4% too small at O, and 3% too large at H. In four cells of amorphous InGaZnO₄, semicore potentials raised In's by 10%, Ga's by 9% and Zn's by 4%. No value here is corrected for that. In five defects' cells with the usual potentials, a cutoff of 600 eV or four k-points moved an element's in r²SCAN by under 1% on average. No larger cell was tried, and no second code has repeated a film.", "lab_check": "Against seven measured couplings of Zn, Ga and O in crystalline oxides and hydroxides, r²SCAN's median miss was 20%, which misses our bar of 15%, LAK's 20% and HSE06's 18%. r²SCAN's were 20 to 26% too small at three Ga, 43% at the one Zn, and up to 17% too large at three O. With semicore potentials, which we tried afterwards, its median miss was 18%. We found none at In or H, or in a film.", "series": "Quadrupole couplings: added H atoms in amorphous InGaZnO₄ of low density (5.24 g/cm³)", "cell": {"name": "cell 4, site 95", "atoms_with_no_defect": "In24 Ga24 Zn24 O96", "side_Å": 13.5, "film's_density_g/cm³": 5.24}, "charge": "−1", "hydrogen_is": "H on metal", "atoms_within_4_Å_of_the_defect_or_described_below,_by_their_numbers_in_this_cell,_xyz_in_Å": "H 168: 0.00 0.00 0.00; In 10: 1.44 1.00 -0.29; O 162: 2.10 0.03 1.68; O 131: -0.37 -2.08 -1.82; In 8: 0.38 0.31 2.81; O 118: 0.37 2.76 -0.74; O 95: -1.47 1.21 2.37; O 104: 1.93 0.46 -2.35; Zn 60: 0.89 -1.00 -3.05; In 13: -1.99 -1.02 -2.54; O 136: -1.78 1.08 -2.81; Zn 69: -0.50 2.47 -2.46; O 77: 0.59 -1.93 2.96; Zn 51: 2.36 -1.94 1.94; Zn 67: -3.18 0.84 1.66; O 87: -3.05 2.07 0.15; In 23: -1.44 3.43 0.06; O 158: -1.44 -3.45 0.65; O 161: -3.54 -0.21 -1.44; O 111: 3.54 1.45 -0.23; O 164: 0.79 2.48 2.86; Ga 24: -0.94 -3.67 -1.10; Ga 33: -3.17 1.71 -1.67", "about_this_form": ["This form came from a search for H on metal, which usually isn't the lowest at this charge: in r²SCAN a hydroxyl beside a metal–metal bond is often lower."], "nuclei": [{"nucleus": "²H of atom 168", "is": "an H on metal", "neighbours_(and_how_many_O_each_metal_has)": "In at 1.77 Å (4 O); nearest O at 2.69 and 2.79 Å", "C_Q_MHz": {"r²SCAN": 0.05, "LAK": 0.052, "HSE06": 0.05}, "η": {"r²SCAN": 0.13, "LAK": 0.14, "HSE06": 0.13}}, {"nucleus": "¹⁷O of atom 162", "is": "the most changed O within 4 Å", "neighbours_(and_how_many_O_each_metal_has)": "Zn at 1.98 Å (4 O), Zn at 2.00 Å (5 O), In at 2.07 Å (5 O), In at 2.29 Å (4 O)", "from_the_defect_Å": 2.69, "in_the_perfect_film": "In at 2.09 Å (4 O), Zn at 2.09 Å (5 O), In at 2.10 Å (5 O), Zn at 2.18 Å (4 O)", "moved_from_there_Å": 0.39, "in_the_perfect_film_in_r²SCAN": {"C_Q_MHz": 3.5, "η": 0.62}, "C_Q_MHz": {"r²SCAN": 2.67, "LAK": 2.3, "HSE06": 2.88}, "η": {"r²SCAN": 0.98, "LAK": 0.99, "HSE06": 0.98}}, {"nucleus": "¹¹⁵In of atom 10", "is": "the nearest metal to an H on metal", "neighbours": "O at 2.11, 2.16, 2.19 and 2.29 Å; H at 1.77 Å; nearest metal Zn at 3.12 Å", "from_the_defect_Å": 1.77, "in_the_perfect_film": "O at 2.01, 2.08, 2.09 and 2.11 Å; nearest metal Zn at 3.03 Å", "moved_from_there_Å": 0.29, "in_the_perfect_film_in_r²SCAN": {"C_Q_MHz": 289, "η": 0.93}, "C_Q_MHz": {"r²SCAN": -318, "LAK": -314, "HSE06": -334}, "η": {"r²SCAN": 0.77, "LAK": 0.75, "HSE06": 0.76}}], "other_atoms_within_4_Å": {"columns": "the atom (and its neighbours), its distance from the defect in Å, C_Q in MHz in the perfect film in r²SCAN, the same here in r²SCAN, LAK and HSE06, and η here in r²SCAN", "rows": ["O 131 (InGaZn) 2.79 5.48 6.15 5.79 6.34 0.30", "In 8 (5 O) 2.85 290 298 292 313 0.86", "O 118 (In2Zn) 2.88 4.79 4.16 3.83 4.34 0.53", "O 95 (InGaZn) 3.04 4.36 4.88 4.58 5.06 0.23", "O 104 (In2Zn2) 3.08 2.62 1.93 1.77 2.01 0.61", "Zn 60 (4 O) 3.33 20.3 20.1 20.5 20.5 0.83", "In 13 (5 O) 3.39 148 -168 -166 -178 0.70", "O 136 (InGaZn2) 3.50 1.73 1.57 1.38 1.70 0.56", "Zn 69 (4 O) 3.52 19.4 22.8 23.2 23.1 0.08", "O 77 (In3Zn) 3.58 3.12 2.95 2.61 3.19 0.16", "Zn 51 (5 O) 3.61 22.3 24.2 24.7 24.5 0.07", "Zn 67 (4 O) 3.69 17.4 20.2 20.5 20.8 0.52", "O 87 (InGaZn) 3.69 4.27 4.44 4.01 4.65 0.28", "In 23 (5 O) 3.72 224 205 202 216 0.46", "O 158 (InGaZn) 3.79 5.85 5.91 5.44 6.13 0.07", "O 161 (InGa2) 3.83 4.68 4.70 4.30 4.93 0.49", "O 111 (In3Zn) 3.84 2.21 -2.76 -2.52 -2.96 0.61", "O 164 (InGaZn) 3.87 3.78 3.54 3.22 3.71 0.23", "Ga 24 (4 O) 3.94 14.0 14.5 14.5 15.0 0.39", "Ga 33 (5 O) 3.98 11.1 9.2 9.4 9.5 0.59"]}, "run_times": ["r²SCAN ground state, with core levels and field gradients, in VASP, 2 runs (168 to 169 atoms): 655 to 931 s each on 16 vCPUs (AMD EPYC, Intel Xeon).", "LAK ground state, with core levels and field gradients, in VASP (169 atoms): 954 s on 16 vCPUs (AMD EPYC).", "HSE06 ground state, with core levels and field gradients, in VASP (169 atoms): 2,252 s on 16 vCPUs (Intel Xeon)."]}